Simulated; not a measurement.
{"formula": "EuNiIn2", "space_group": "Cmcm", "property": "magnetic ordering temperature, exchange couplings and magnons", "method": {"name": "r²SCAN+U (U = 5.4 eV on Eu) linear response, with a classical Monte Carlo", "program": "The DFT code and UppASD 6.0.2"}, "notes": ["The spins are turned slightly, with all the electrons free to relax, and the energy is mapped on E = −Σ J e·e over pairs of unit vectors, so a positive J favours parallel spins.", "The Curie–Weiss temperature is much rougher than an ordering temperature, and can have the wrong sign where couplings compete.", "A coupling's neighbours are the number of such pairs that an atom of its first site has, on average.", "The remaining notes are on the crystal's structure and ground state.", "r²SCAN puts Eu's filled 4f levels too high, which narrows the gap of a compound of divalent Eu or closes it, and its volume can be 5% too small.", "r²SCAN can choose the wrong magnetic order in a metal."], "caution": "The crystal's structure or ground state is in some doubt; see the notes after the results.", "structure": {"cell": {"a": 4.37, "b": 10.64, "c": 7.615}, "sites": [["Eu", "4c", 0, 0.0573, 0.25], ["Ni", "4c", 0, 0.7808, 0.25], ["In", "8f", 0, 0.3457, 0.0529]], "relaxed_in": "r²SCAN", "starting_structure": "a measured one from the Crystallography Open Database"}, "values": {"curie_temperature_K": 63, "mean_field_temperature_K": 81, "curie_weiss_temperature_K": 81, "model_keeps_the_order": true, "magnon_bandwidth_meV": 9.5, "mean_spins_with_what_they_induce_μB": {"Eu": 7.22}, "chief_couplings": [{"pair": "Eu–Eu", "distance_Å": 4.0, "neighbours": 2, "J_meV": 2.68}, {"pair": "Eu–Eu", "distance_Å": 4.37, "neighbours": 2, "J_meV": -0.17}, {"pair": "Eu–Eu", "distance_Å": 5.75, "neighbours": 4, "J_meV": 1.92}, {"pair": "Eu–Eu", "distance_Å": 5.92, "neighbours": 4, "J_meV": 1.13}, {"pair": "Eu–Eu", "distance_Å": 6.01, "neighbours": 4, "J_meV": 0.62}, {"pair": "Eu–Eu", "distance_Å": 7.88, "neighbours": 4, "J_meV": 0.48}, {"pair": "Eu–Eu", "distance_Å": 12.46, "neighbours": 2, "J_meV": -0.39}]}, "ground_state": {"method": "r²SCAN", "program": "dft", "energy_above_hull_meV_per_atom": 30, "magnetic_order": "ferromagnetic"}, "notes_on_the_results": {"notes": ["Europium's couplings are weak, so they can be sensitive to the PAW data, to the U, and to the orbitals on which that acts, which here are orthogonalised pseudo-atomic ones.", "In this calculation it is a metal.", "All of one atom's couplings add up to: Eu +20.9 meV. The model fades them out between 12 and 24 Å, and each sum is of the faded ones, though the chief couplings are given whole.", "In the model this order is stable against every small turn, so no spiral, canting or other order lies lower.", "The magnons are from linear spin-wave theory without anisotropy, and the long waves' energy doesn't go as the square of their wavevector, so no stiffness is given for them. The higher magnons would be broadened by the electrons' spin flips.", "The response is on a k-mesh of 756 points, with a smearing of 0.1 eV.", "A metal's distant couplings converge slowly. In our test on 142 metals of up to 16 atoms, by the force theorem, a k-mesh 1.5 times as fine, with the couplings faded out by 36 Å, changed the mean-field temperature by a median 1%. It changed those stiffnesses and magnon speeds that we would give as values by a median 3%, and one in ten by over 14%, and it reversed the order's stability against small turns in 9 of the metals.", "The remaining notes are on the crystal's structure and ground state.", "Learned potentials relaxed some other structures of this formula and put them higher, and DFT didn't calculate them, so one may still be lower."]}, "run_times": {"this_property": ["r²SCAN+U single point (8 atoms, 80 k-points, spin-polarised, light settings): 15 s on 4 vCPUs (AMD EPYC).", "r²SCAN+U single point with exchange couplings (8 atoms, 756 k-points, spin-polarised): 16 min on 16 vCPUs (Intel Xeon).", "UppASD, classical Heisenberg Monte Carlo temperature scan with the model's ground state and spin waves (2 spins and 644 couplings per cell, supercells of some thousands of spins): 5.0 min on 2 vCPUs (AMD EPYC).", "Together these used 4.5 vCPU-hours."]}}